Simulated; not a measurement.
{"formula": "BeTe", "space_group": "F-43m", "property": "point defect", "of": {"defect": "interstitial Be"}, "method": {"name": "r²SCAN supercell at one k-point, searched from several starting structures in PBEsol, corrected for its size, and set against HSE06's band edges", "program": "VASP 6.6.1, with our DFT code for the band edges and the permittivity, and pydefect 0.10.1 for the correction", "known_error": "This sort of defect wasn't checked systematically, but donors' levels deeper than 0.1 eV were 0.4 eV from measured ones on average, and anion vacancies' 0.6 eV; formation energies were 0.5 eV off for Schottky and Frenkel pairs, nearly all in halides, and a like calculation of neutral oxygen vacancies was 0.8 eV off."}, "notes": ["Each charge's spin was chosen in PBEsol, at a k-point that splits degenerate levels, so a higher one may be the true one. Only the nearest neighbours are listed, so longer bonds may be left out. HSE06 often makes so wide a gap too narrow, by a few tenths of an eV or, in the widest, by over 2 eV, so levels may lie further from one edge or both than is given, and one just inside the true gap may be missed. The edges' error also passes into the formation energies of charged states, and of those with a shallow or localised carrier.", "The remaining notes are on the crystal's structure and ground state.", "The gap in r²SCAN is typically 20 to 30% too narrow, by our tests.", "With spin–orbit coupling a gap in r²SCAN is usually too narrow, so it needn't be nearer the real one than the gap without."], "caution": "Some of these results are doubtful; see the notes after them.", "structure": {"cell": {"a": 5.658}, "sites": [["Be", "4a", 0, 0, 0], ["Te", "4c", 0.25, 0.25, 0.25]], "relaxed_in": "r²SCAN", "starting_structure": "a calculated one from the Materials Project"}, "values": {"host_band_gap_eV": 2.7, "stable_charges": [2, 1, 0, -2], "transition_levels": [{"charges": "+2/+1", "above_valence_band_eV": 1.17, "below_conduction_band_eV": 1.52}, {"charges": "+1/0", "above_valence_band_eV": 1.79, "below_conduction_band_eV": 0.91}, {"charges": "0/-2", "above_valence_band_eV": 1.95, "below_conduction_band_eV": 0.75}], "formation_energy_with_fermi_level_at_valence_band_top_eV": {"+2": 1.12, "+1": 2.29, "0": 4.08, "-1": 6.88, "-2": 7.98}, "formation_energy_with_fermi_level_in_mid_gap_eV": 3.64, "growth_for_these_energies": {"favours_the_defect": "most", "chemical_potentials_from_elements_at_0_K_eV": {"Be": 0.0}, "in_equilibrium_with": ["elemental Be"]}, "opposite_growth": {"chemical_potentials_from_elements_at_0_K_eV": {"Be": -0.93}, "in_equilibrium_with": ["elemental Te"], "adds_to_formation_energy_eV": 0.93}, "unpaired_electrons": {"+2": 0, "+1": 1, "0": 0, "-2": 0}, "capture_of_a_carrier": {"charge_before": 2, "captures": "electron", "zero_phonon_line_eV": 1.52, "relaxation_energy_eV": 0.37, "mean_phonon_energy_meV": null, "huang_rhys_factor": null, "classical_barrier_to_nonradiative_capture_eV": null, "emission_peak_if_radiative_eV": 1.16, "emission_width_at_300_K_eV": 0.33}}, "ground_state": {"method": "r²SCAN", "program": "our DFT code", "energy_above_hull_meV_per_atom": 0, "magnetic_order": "none"}, "notes_on_the_results": {"notes": ["Charges from +2 to −4 were calculated, in a supercell of 54 atoms whose images lie 12.0 Å apart. There, at one mean-value k-point, away from Γ, VASP relaxed 21 defect structures with PBEsol, and then, with r²SCAN, the best at each charge that the defect held. A relaxation stops, often at its first step in the second functional, once it is predicted to gain under 4 meV more in the first or 8 meV in the second, and that gain is counted. One that runs out of steps may have up to 50 meV left. The size correction (after Kumagai and Oba) uses a static permittivity of 8.2.", "Aligned by the mean electrostatic potential, HSE06's valence-band top lies 0.29 eV below r²SCAN's, and its conduction-band bottom 0.04 eV above r²SCAN's, whose gap is 2.37 eV with the supercell's settings. These values leave out spin–orbit coupling, which narrows the ground state's gap by 0.29 eV. Unless it is said below, a deep level stays put while those edges move, so its depth changes by that edge's shift.", "The level (0/−2) takes more than one electron at once (negative U), and there the charge −1 lies 0.85 eV higher.", "At a charge of +2, it has 4 Te at 2.46 to 2.49 Å and 6 Be at 2.91 Å. At a charge of +1, with one unpaired electron and 57% of the atoms' spin on one Be, it has 4 Be at 2.45 to 2.48 Å and 6 Te at 2.83 to 2.88 Å. At a charge of 0, it has 4 Be at 2.37 to 2.40 Å and 3 Te at 2.86 Å. At a charge of −2, it has 3 Be at 2.13 to 2.27 Å and 3 Te at 2.35 to 2.47 Å, and 5 Be atoms have moved 1.1 to 1.3 Å off their sites.", "At a charge of +2 the defect can capture an electron from the conduction-band bottom, which frees 1.52 eV. The atoms then rearrange, by 7.5 amu^½ Å in mass-weighted distance, and give 0.37 eV to phonons, so the emission peaks at 1.16 eV. An atom moves by 1.5 Å or more, so that distance is too long if a like site lies nearer. By the forces that set off that motion, the phonons' mean energy is 17 meV, and so the Huang–Rhys factor is 22. That makes the band 0.18 eV wide at half its height in the cold, and 0.33 eV at 300 K. The two states' parabolas cross 0.91 eV up, which is the classical barrier to capture without light. Any error in HSE06's gap passes into these energies. One pair of parabolas doesn't describe so long a move, so the phonons' energy, the Huang–Rhys factor and the barrier can't be trusted. In our tests in GaN, this method's emission peaks were 0.15 to 0.9 eV too low.", "With the Fermi level at the valence-band top, the formation energy is 11.71 eV at a charge of −3 and 17.00 eV at −4. By these runs those charges are never stable, and in a larger cell the defect may not keep them."]}, "run_times": {"this_property": ["Our DFT code, r²SCAN single point (2 atoms, 6×6×6 k-mesh): 3 s on 4 vCPUs (Intel Xeon).", "Our DFT code, HSE06 single point (2 atoms, 6×6×6 k-mesh): 4 s on 16 vCPUs (Intel Xeon).", "Our DFT code, r²SCAN single point with band energies (2 atoms, 7×7×7 k-mesh, bands at 4 k-points): 6 s on 4 vCPUs (Intel Xeon).", "Our DFT code, r²SCAN DFPT Γ-point phonons, permittivity and Born charges with their ground state (2 atoms, 6×6×6 k-mesh, 6×6×6 k-mesh for the density and further k-points of its own for the field's response): 9 s on 4 vCPUs (Intel Xeon).", "pydefect, finite-size charge corrections, 26 runs: 2 s each on 4 vCPUs (AMD EPYC), summing to 52 s.", "Its runs, timed or not, include those on the perfect crystal, and any on an element, but not those behind its hull of competing phases."]}}